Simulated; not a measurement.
{"formula": "Cs2Tl2MgBr6", "space_group": "C2/m", "property": "relaxed structure and formation energy", "method": {"name": "r²SCAN+rVV10", "program": "our DFT code"}, "notes": ["A learned potential took the relaxation's first steps, and DFT finished it. No distortion of lower symmetry was looked for, except any that an order of spins or orbitals brings, so the crystal may be unstable against one.", "The values with spin–orbit coupling rest on a further run, with no atom moved. All the others leave it out. In our tests on six compounds, our DFT code and VASP differed by 0.01 eV per atom on average in the coupling's effect on the formation energy.", "The hull is built from a list of measured and predicted phases of these elements, in the same method. Most of those were relaxed by a learned potential and then loosely by DFT, which in a few left the potential's cell as it was.", "Without spin–orbit coupling, which lowers free atoms of Tl, Pb, Bi and Po, the cohesive energy is too high.", "A label such as Br1 counts that element's sites, in the structure's order.", "The formation energy is relative to bcc Cs, hcp Tl, hcp Mg and solid Br₂.", "Our list of phases has no other structure of this formula, so none was compared.", "Without spin–orbit coupling, the gap in r²SCAN+rVV10 of a halide of Tl or Pb is typically about 10% too narrow.", "With spin–orbit coupling a gap in r²SCAN+rVV10 is usually too narrow, so it needn't be nearer the real one than the gap without."], "values": {"formation_energy_eV_per_atom": -1.498, "energy_above_hull_meV_per_atom": 91, "cohesive_energy_eV_per_atom": 3.04, "band_gap_eV": 3.49, "gap_is_direct": false, "least_direct_gap_eV": 3.51, "density_g_per_cm3": 4.74, "volume_Å3_per_atom": 37.55, "magnetic_order": "none", "formation_energy_with_spin_orbit_eV_per_atom": -1.466, "band_gap_with_spin_orbit_eV": 3.25, "least_direct_gap_with_spin_orbit_eV": 3.27, "dimensions_of_bonding": 3, "is_polar": false, "nearest_neighbours_Å": {"Mg–Br": 2.67, "Tl–Br": 3.17, "Cs–Br": 3.53}, "neighbours": {"Cs": "6 Br (4 at 3.53 and 2 at 3.61 Å)", "Tl": "6 Br (2 at 3.17, 2 at 3.23 and 2 at 3.58 Å)", "Mg": "6 Br (2 at 2.67 and 4 at 2.74 Å) [MgBr₆ octahedron]", "Br1": "1 Mg at 2.67 Å, 2 Tl at 3.17 Å and 2 Cs at 3.53 Å", "Br2": "1 Mg at 2.74 Å, 2 Tl at 3.23 and 3.58 Å and 2 Cs at 3.53 and 3.61 Å"}, "lowest_mixture_of_other_formulas": [{"formula": "CsMgBr3", "space_group": "P6_3/mmc", "share_of_atoms": 0.455, "formation_energy_eV_per_atom": -1.908, "structure_is_from": "the Materials Project"}, {"formula": "TlBr", "space_group": "Pm-3m", "share_of_atoms": 0.364, "formation_energy_eV_per_atom": -0.954, "structure_is_from": "the Materials Project"}, {"formula": "CsBr", "space_group": "Pm-3m", "share_of_atoms": 0.182, "formation_energy_eV_per_atom": -2.06, "structure_is_from": "the Materials Project"}], "energy_above_that_mixture_meV_per_atom": 91}, "structure": {"cell": {"a": 8.948, "b": 13.881, "c": 7.212, "beta": 112.76}, "sites": [["Cs", "4g", 0, 0.347, 0], ["Tl", "4h", 0, 0.1838, 0.5], ["Mg", "2a", 0, 0, 0], ["Br", "4i", 0.1648, 0, 0.7603], ["Br", "8j", 0.2093, 0.1365, 0.2339]], "relaxed_in": "r²SCAN+rVV10", "before_relaxation": {"source": "a calculated one from the Alexandria database", "space_group": "C2/m", "cell": {"a": 8.983, "b": 14.233, "c": 7.715, "beta": 108.89}, "sites": [["Cs", "4g", 0, 0.3431, 0], ["Tl", "4h", 0, 0.1653, 0.5], ["Mg", "2a", 0, 0, 0], ["Br", "4i", 0.1758, 0, 0.7653], ["Br", "8j", 0.1944, 0.1345, 0.213]]}}, "notes_on_the_results": {"notes": ["Through its 6 Br, Tl shares edges with 3 Tl and 2 Mg, and corners with 2 Mg. Through its 6 Br, Mg shares edges with 4 Tl, and corners with 4 Tl. That count leaves out Cs.", "No moments survive from a start with parallel spins.", "The band gap is indirect, from a point near k = (0.31, 1, −0.01) to a point near k = (0.53, 0, −0.02). At their nearest, the two edges' k-points lie 0.13 Å⁻¹ apart. The least direct gap lies at a point near k = (0.56, 0, −0.01). Here k is in the reciprocal axes of the conventional cell."], "on_the_method": {"known_error": "On compounds with a large volume per atom in our tests, it missed measured formation enthalpies by 0.06 eV per atom and volumes by 1.7% on average. Its competing phases and elements may have used any of our builds. Put on one zero, their energies agreed within 0.13 meV per atom in nine of ten, but about one magnetic run in fifty ended in another state."}}, "run_times": {"relaxation_and_ground_state": ["The learned potential PET-MAD, first guess at the structure, which DFT may not use (11 atoms): 14 s on 4 vCPUs (AMD EPYC).", "Our DFT code, r²SCAN+rVV10 single point, 2 runs (11 atoms): 10 s (20 k-points) and 17 s (3×3×3 k-mesh, spin-polarised) on 4 vCPUs (Intel Xeon).", "Our DFT code, r²SCAN+rVV10 relaxation, 2 runs (11 atoms): 11 s (3×3×3 k-mesh, 7 steps) and 11 s (96 k-points, 2 steps) on 16 vCPUs (Intel Xeon).", "Our DFT code, r²SCAN+rVV10 single point with band energies, 2 runs (11 atoms, 24 k-points): 7 s (bands at 43 k-points) and 11 s (bands at 80 k-points) on 16 vCPUs (Intel Xeon).", "Our DFT code, r²SCAN+rVV10 single point with band energies (11 atoms, 24 k-points, bands at 20 k-points): 18 s on 4 vCPUs (Intel Xeon).", "Our DFT code, r²SCAN+rVV10+SOC single point with band energies, 2 runs (11 atoms, 20 k-points): 11 s (bands at 13 k-points) and 13 s (with a search for the band edges over many further k-points) on 16 vCPUs (Intel Xeon).", "Together these used 21 vCPU-minutes."]}}